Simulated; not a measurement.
{"formula": "KLi2CeSb2", "space_group": "P-3m1", "property": "band gap", "method": {"name": "HSE06, without phonons or spin–orbit coupling", "program": "dft", "known_error": "We have no test on such magnets, and in our tests on 44 magnetic insulators of 3d metals HSE06 missed the measured gap by 0.7 eV on average."}, "notes": ["Whether the gap is direct is judged in the zone of the magnetic cell, which is twice as large as the crystal's primitive cell and folds its bands.", "Spin–orbit coupling, which is left out, splits a partly filled f shell, and may change this gap markedly.", "The remaining notes are on the crystal's structure and ground state.", "r²SCAN leaves the 4f electron of trivalent Ce at the Fermi level, which can make an insulator a metal. A partly filled 4f shell has several states in r²SCAN, and a calculation can end in one that is up to 0.1 eV per atom above the lowest.", "r²SCAN+rVV10 can choose the wrong magnetic order, or give one to a crystal that really has none."], "values": {"band_gap_eV": 1.17, "gap_type": "indirect", "least_direct_gap_eV": 1.29, "band_gap_with_spin_orbit_eV": null}, "structure": {"cell": {"a": 4.736, "c": 8.761}, "sites": [["K", "1a", 0, 0, 0], ["Li", "2d", "1/3", "2/3", 0.2589], ["Ce", "1b", 0, 0, 0.5], ["Sb", "2d", "1/3", "2/3", 0.711]], "relaxed_in": "r²SCAN+rVV10", "starting_structure": "a calculated one, made by putting other elements into a structure from the Materials Project or the Crystallography Open Database and relaxing it with the learned potential PET-OMat"}, "ground_state": {"method": "r²SCAN+rVV10", "program": "dft", "energy_above_hull_meV_per_atom": 0, "band_gap_eV": 0.81, "band_gap_with_spin_orbit_eV": 0.76, "magnetic_order": "antiferromagnetic"}, "notes_on_the_results": {"notes": ["HSE06 with spin–orbit coupling isn't set up here for magnets. The change that the coupling makes in r²SCAN+rVV10 would leave a gap of 1.12 eV, but what it does to this partly filled shell there needn't hold in HSE06."]}, "run_times": {"this_property": ["HSE06 single point with band energies (12 atoms, 45 k-points, bands at 8 k-points, spin-polarised): 13 min on 16 vCPUs (AMD EPYC).", "HSE06 single point with band energies (12 atoms, 45 k-points, bands at 8 k-points, spin-polarised): 3.5 min on 32 vCPUs (Intel Xeon).", "PBEsol+U single point, 2 runs (12 atoms, 12 k-points, spin-polarised): 9 s to 2.0 min each on 4 vCPUs.", "PBEsol+U search for the lowest filling of the orbitals (12 atoms, 12 k-points, spin-polarised, light settings): 24 s on 4 vCPUs (AMD EPYC).", "Together these used 5.4 vCPU-hours."]}}